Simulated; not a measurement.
{"formula": "Y3Ga5O12", "space_group": "Ia-3d", "property": "point defect", "of": {"defect": "interstitial O"}, "method": {"name": "r²SCAN supercell at one k-point, searched from several starting structures in PBEsol, relaxed in VASP, given its energies by single points in our DFT code, corrected for its size, and set against HSE06's band edges", "program": "VASP 6.6.1 for the supercells' structures, with our DFT code for their energies, our DFT code for the band edges and the permittivity, and pydefect 0.10.1 for the correction", "known_error": "This sort of defect wasn't checked systematically, but donors' levels deeper than 0.1 eV were 0.4 eV from measured ones on average, and anion vacancies' 0.6 eV; formation energies were 0.5 eV off for Schottky and Frenkel pairs, nearly all in halides, and a like calculation of neutral oxygen vacancies was 0.8 eV off. All those tests but the oxygen vacancies' had VASP's energies for the supercells, and not our DFT code's. The cells weren't relaxed again in our DFT code, which would usually change the energies only slightly. A capture's relaxation and emission peak are more sensitive to that."}, "notes": ["The remaining notes are on the crystal's structure and ground state.", "The gap in r²SCAN is typically 20 to 30% too narrow, by our tests."], "caution": "Some of these results are doubtful; see the notes after them.", "structure": {"cell": {"a": 12.282}, "sites": [["Y", "24c", 0.125, 0, 0.25], ["Ga", "16a", 0, 0, 0], ["Ga", "24d", 0.375, 0, 0.25], ["O", "96h", 0.0276, 0.0552, 0.6499]], "relaxed_in": "r²SCAN", "starting_structure": "a measured one from the Crystallography Open Database"}, "values": {"host_band_gap_eV": 5.35, "stable_charges": [2, 1, 0, -2], "further_charges_may_be_stable": true, "transition_levels": [{"charges": "+2/+1", "above_valence_band_eV": 0.32, "below_conduction_band_eV": 5.03}, {"charges": "+1/0", "above_valence_band_eV": 1.24, "below_conduction_band_eV": 4.11}, {"charges": "0/-2", "above_valence_band_eV": 3.44, "below_conduction_band_eV": 1.91}], "formation_energy_with_fermi_level_at_valence_band_top_eV": {"+2": 1.52, "+1": 1.84, "0": 3.08, "-1": 6.59, "-2": 9.95}, "formation_energy_with_fermi_level_in_mid_gap_eV": 3.08, "growth_for_these_energies": {"favours_the_defect": "most", "chemical_potentials_from_elements_at_0_K_eV": {"O": -1.1}, "in_equilibrium_with": ["O₂ gas at 1000 K and 1 bar"]}, "opposite_growth": {"chemical_potentials_from_elements_at_0_K_eV": {"O": -3.65}, "in_equilibrium_with": ["elemental Ga", "solid Y₃GaO₆ from the Materials Project"], "adds_to_formation_energy_eV": 2.55}, "unpaired_electrons": {"+2": 0, "+1": 1, "0": 0, "-2": 0}, "capture_of_a_carrier": {"charge_before": -2, "captures": "hole", "zero_phonon_line_eV": 3.36, "relaxation_energy_eV": 1.62, "mean_phonon_energy_meV": 34, "huang_rhys_factor": 47.5, "classical_barrier_to_nonradiative_capture_eV": 0.47, "emission_peak_if_radiative_eV": 1.74, "emission_width_at_300_K_eV": 0.73}}, "ground_state": {"method": "r²SCAN", "program": "our DFT code", "energy_above_hull_meV_per_atom": 0, "magnetic_order": "none"}, "notes_on_the_results": {"notes": ["Charges from +2 to −2 were calculated, in a supercell of 80 atoms whose images lie 10.6 Å apart. There, at one mean-value k-point, away from Γ, VASP relaxed 17 defect structures with PBEsol, and then, with r²SCAN, the best at each charge that the defect held. A relaxation stops, often at its first step in the second functional, once it is predicted to gain under 4 meV more in the first or 8 meV in the second, and that gain is counted. One that runs out of steps may have up to 50 meV left. The size correction (after Kumagai and Oba) uses a static permittivity of 12.5.", "Aligned by the mean electrostatic potential, HSE06's valence-band top lies 0.77 eV below r²SCAN's, and its conduction-band bottom 0.32 eV above r²SCAN's, whose gap is 4.25 eV with the supercell's settings. Unless it is said below, a deep level stays put while those edges move, so its depth changes by that edge's shift.", "The formation energies and levels are from single points in our DFT code with r²SCAN, at the same k-point, on the structures that VASP relaxed: the perfect cell's and the defect's at charges of +2, +1, 0, −1 and −2. The elements' energies are our DFT code's too, as the chemical potentials are. The structures, the spins, the orbitals that decide which states count and the relaxation that follows a capture are VASP's. So are r²SCAN's own gap and band edges above, and the energy by which the perfect crystal traps a carrier, which therefore compares only roughly with the energies here.", "The level (0/−2) takes more than one electron at once, but there the charge −1 lies 0.07 eV higher, so near that a negative U isn't shown.", "At a charge of −2, it has 3 Ga at 1.88 to 2.00 Å, 1 Y at 2.22 Å and 1 O at 2.27 Å. At a charge of 0, it has 1 O at 1.52 Å. At a charge of +1, with one unpaired electron and 82% of the atoms' spin on three O, it has 1 O at 1.42 Å. At a charge of +2, it has 1 O at 1.39 Å.", "From its element at 0 K, whatever else that would form, it costs 1.10 eV less.", "At a charge of −2 the defect can capture a hole from the valence-band top, which frees 3.36 eV. The atoms then move, by 6.9 amu^½ Å in mass-weighted distance, and give 1.62 eV to phonons, so the emission peaks at 1.74 eV. Of that relaxation, 0.35 eV is the correction for the cell's size, mostly for the ions' polarisation beyond it. The motion and its forces are only those within the cell. By the forces that set off that motion, the phonons' mean energy is 34 meV, and so the Huang–Rhys factor is 48. That makes the band 0.55 eV wide at half its height in the cold, and 0.73 eV at 300 K. The two states' parabolas cross 0.47 eV up, which is the classical barrier to capture without light. Any error in HSE06's gap passes into these energies. This capture is at the level (−1/−2), 3.36 eV above the valence-band top and 1.99 eV below the conduction-band bottom. That isn't among the levels above, since the state at a charge of −1 misses being stable by 0.07 eV where it comes nearest. In that state, with one unpaired electron and 80% of the atoms' spin on two O, it has 1 Ga at 1.90 Å, 2 O at 2.07 to 2.27 Å and 2 Y at 2.21 to 2.29 Å, and one O atom has moved 1.0 Å away from it. Stiff modes rule the phonons' mean energy, so the Huang–Rhys factor is a lower bound. The hole is taken from its band's edge, though by this method it first traps itself in this crystal, by 0.60 eV, which would lower the zero-phonon line by as much. In our tests in GaN, this method's emission peaks were 0.15 to 0.9 eV too low.", "O₂ is taken as no richer than at 1000 K and 1 bar, and all else is at 0 K. With the Fermi level less than 0.37 eV below the conduction-band bottom its energy is below zero, so it would form until it had pushed the Fermi level back.", "The level (+2/+1) lies inside r²SCAN's own valence band, and would leave the gap if it moved with that edge to HSE06's. By this method, the last hole at a charge of +2 is bound hardly more deeply, if at all, than one that traps itself in the perfect crystal, which gains 0.60 eV with its self-interaction avoided. So it may belong or pass to the host, and that charge may not be stable. Each charge's spin was chosen in PBEsol, at a k-point that splits degenerate levels, so a higher one may be the true one. Only its likeliest places were calculated, so a lower one may have been missed. Only the nearest neighbours are listed, so longer bonds may be left out. HSE06 often makes so wide a gap too narrow, by a few tenths of an eV or, in the widest, by over 2 eV, so levels may lie further from one edge or both than is given, and one just inside the true gap may be missed. The edges' error also passes into the formation energies of charged states, and of those with a shallow or localised carrier."]}, "run_times": {"this_property": ["Our DFT code, r²SCAN single point (80 atoms, 3×3×3 k-mesh): 10 s on 16 vCPUs (AMD EPYC).", "Our DFT code, r²SCAN single point, 6 runs (1 k-point): from 23 s (81 atoms) to 47 s (81 atoms, spin-polarised, charged cell) on 4 vCPUs (Intel Xeon), summing to 3.4 min.", "Our DFT code, HSE06 single point (80 atoms, 2×2×2 k-mesh): 2.6 min on 32 vCPUs (AMD EPYC).", "Our DFT code, r²SCAN single point with band energies (80 atoms, 3×3×3 k-mesh, bands at 4 k-points): 16 s on 16 vCPUs (AMD EPYC).", "Our DFT code, r²SCAN DFPT Γ-point phonons, permittivity and Born charges with their ground state (80 atoms, 3×3×3 k-mesh, further k-points of its own for the field's response): 7.0 min on 16 vCPUs (AMD EPYC).", "pydefect, finite-size charge corrections, 17 runs: 2 to 3 s each on 4 vCPUs, summing to 37 s.", "Its runs, timed or not, include those on the perfect crystal, and any on an element, but not those behind its hull of competing phases."]}}